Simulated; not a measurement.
{"formula": "Cs2In2(Te4O10)(TeO3)2", "space_group": "P-1", "property": "relaxed structure and ground state", "method": {"name": "r²SCAN+rVV10", "program": "dft", "spin_orbit_shift_from": {"band gap": "r²SCAN+rVV10+SOC", "formation energy": "r²SCAN+rVV10+SOC"}, "in_general": "The crystal is relaxed with density functional theory in a plane-wave PAW code, using r²SCAN+rVV10, with spin. That is r²SCAN, a meta-GGA functional, with the nonlocal rVV10 term for dispersion forces. DFT starts from a learned potential's guess (PET-MAD or PET-OMat) where that lies near the starting structure, and from the starting structure too where the guess goes far. A few collinear magnetic orders are tried wherever a moment survives, and the relaxation keeps the starting symmetry unless such an order lowers it. All this is at 0 K, for perfectly ordered crystals, without zero-point energy, spin–orbit coupling or a Hubbard U."}, "notes": ["Its formula, as written here, counts as 2 formula units."], "structure": {"cell": {"a": 5.806, "b": 7.705, "c": 11.281, "alpha": 79.61, "beta": 89.35, "gamma": 68.94}, "sites": [["Cs", "2i", 0.1774, 0.6102, 0.341], ["In", "1a", 0, 0, 0], ["In", "1f", 0.5, 0, 0.5], ["Te", "2i", 0.0818, 0.8228, 0.6545], ["Te", "2i", 0.2262, 0.5031, 0.9217], ["Te", "2i", 0.4835, 0.0236, 0.1661], ["O", "2i", 0.1101, 0.4688, 0.1025], ["O", "2i", 0.1591, 0.2232, 0.4289], ["O", "2i", 0.183, 0.757, 0.9185], ["O", "2i", 0.2371, 0.5657, 0.7346], ["O", "2i", 0.2411, 0.1307, 0.9049], ["O", "2i", 0.276, 0.8906, 0.1491], ["O", "2i", 0.3045, 0.8058, 0.5328], ["O", "2i", 0.4018, 0.0821, 0.6732]], "relaxed_in": "r²SCAN+rVV10", "starting_structure": "a measured one from the Crystallography Open Database", "before_relaxation": {"space_group": "P-1", "cell": {"a": 5.808, "b": 7.746, "c": 11.288, "alpha": 79.55, "beta": 89.42, "gamma": 69.38}, "sites": [["Cs", "2i", 0.1813, 0.61, 0.3391], ["In", "1a", 0, 0, 0], ["In", "1f", 0.5, 0, 0.5], ["Te", "2i", 0.0766, 0.8259, 0.6523], ["Te", "2i", 0.2215, 0.5085, 0.9205], ["Te", "2i", 0.4861, 0.0241, 0.1659], ["O", "2i", 0.1107, 0.465, 0.1026], ["O", "2i", 0.1648, 0.2218, 0.4293], ["O", "2i", 0.184, 0.7561, 0.9228], ["O", "2i", 0.2338, 0.5731, 0.7342], ["O", "2i", 0.2395, 0.1287, 0.9023], ["O", "2i", 0.2743, 0.8955, 0.1481], ["O", "2i", 0.2936, 0.8137, 0.5306], ["O", "2i", 0.4068, 0.0767, 0.6727]]}}, "values": {"volume_Å3_per_atom": 17.79, "density_g_per_cm3": 5.45, "formation_energy_eV_per_atom": -1.444, "cohesive_energy_eV_per_atom": 4.04, "band_gap_eV": 3.52, "least_direct_gap_eV": 3.56, "formation_energy_with_spin_orbit_eV_per_atom": -1.431, "band_gap_with_spin_orbit_eV": 3.5, "magnetic_order": "none"}, "measured": ["Measured at 298 K: a = 5.808 Å, b = 7.746 Å, c = 11.288 Å, α = 79.55°, β = 89.42° and γ = 69.38° (Bae et al., Inorganic Chemistry, 2014; COD 4341257). The relaxed volume is 0.9% smaller. In the measured cell, the relaxed fractional coordinates put every atom within 0.08 Å of its measured place."], "notes_on_the_results": {"notes": ["Relaxed Cs₂In₂(Te₄O₁₀)(TeO₃)₂ (its formula unit is taken as CsInTe₃O₈): space group P-1, 26 atoms in the primitive cell, 17.79 Å³ per atom, 5.45 g/cm³", "Neighbours: Cs has 10 O at 2.98 to 3.59 Å [1 more O at 3.95 Å]. In1 and In2 have 6 O at 2.15 to 2.17 Å [InO₆ octahedron, angles 86 to 94°]. Te1 and Te3 have 3 O at 1.86 to 1.91 Å [TeO₃ trigonal pyramid]. Te2 has 4 O at 1.87 to 2.14 Å. O1 has 2 Te at 1.90 and 2.14 Å (103° apart) and 1 Cs at 3.16 Å. O2 and O7 have 1 Te at 1.86 Å, 1 In at 2.15 to 2.16 Å (Te–O–In 120 to 122°) and 2 Cs (1 at 3.01 to 3.08 and 1 at 3.39 to 3.59 Å). O3 has 1 Te at 1.87 Å and 1 In at 2.16 Å (Te–O–In 145°). O4 has 2 Te at 1.91 and 2.08 Å (118° apart) and 2 Cs at 3.34 Å. O5 and O8 have 1 Te at 1.87 to 1.89 Å, 1 In at 2.17 Å (Te–O–In 118 to 135°) and 1 Cs at 3.33 to 3.50 Å. O6 has 1 Te at 1.87 Å, 1 In at 2.17 Å (Te–O–In 118°) and 1 Cs at 2.98 Å.", "Formation energy: −1.444 eV per atom, from bcc Cs (space group Im-3m), fcc In (space group Fm-3m), trigonal Te (space group P3_121) and O₂ molecules.", "Magnetism: no moments survive from a start with parallel spins.", "Band gap (r²SCAN+rVV10): 3.52 eV, indirect, from a point near k = (0.27, 0.55, 0.46) to a point near k = (0.48, 0.32, 0.41). At their nearest, the two edges' k-points lie 0.28 Å⁻¹ apart. The least direct gap is 3.56 eV, at a point near k = (0.44, 0.62, 0.53). Here k is in the reciprocal axes of the conventional cell.", "Band gap in r²SCAN+rVV10, with spin–orbit coupling: 3.50 eV, against 3.52 eV without it. With it the least direct gap is 3.54 eV.", "In r²SCAN+rVV10 the coupling raises the formation energy by 0.013 eV per atom, to −1.431."]}, "run_times": {"this_calculation": ["The learned potential PET-MAD, first guess at the structure, which DFT may not use (26 atoms): 19 s on 4 vCPUs (Intel Xeon).", "r²SCAN+rVV10 single point, 3 runs (26 atoms): from 9 s (24 k-points, spin-polarised) to 21 s (100 k-points) on 16 vCPUs, summing to 40 s.", "r²SCAN+rVV10 relaxation (26 atoms, 24 k-points, 8 steps): 21 s on 16 vCPUs (Intel Xeon).", "r²SCAN+rVV10 single point with band energies, 3 runs (26 atoms, 24 k-points): from 10 s (bands at 45 k-points) to 17 s (bands at 88 k-points) on 16 vCPUs (AMD EPYC), summing to 40 s.", "r²SCAN+rVV10+SOC single point with band energies (26 atoms, 18 k-points, bands at 16 k-points): 21 s on 16 vCPUs (AMD EPYC).", "Together these used 34 vCPU-minutes."]}}